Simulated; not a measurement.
{"formula": "Bi3(TeO6)(BO3)", "space_group": "P6_3", "property": "point defect", "of": {"defect": "Sn on Bi's site"}, "method": {"name": "r²SCAN supercell at one k-point, searched from several starting structures in PBEsol, relaxed in VASP, given its energies by single points in our DFT code, corrected for its size, and set against HSE06's band edges", "program": "VASP 6.6.1 for the supercells' structures, with our DFT code for their energies, our DFT code for the band edges and the permittivity, and pydefect 0.10.1 for the correction", "known_error": "Twenty donors' levels were 0.15 eV from measured ones on average, but the seven deeper than 0.1 eV were 0.4 off and the worst 1.4; formation energies were 0.5 eV off for Schottky and Frenkel pairs, nearly all in halides, and a like calculation of neutral oxygen vacancies was 0.8 eV off. All those tests but the oxygen vacancies' had VASP's energies for the supercells, and not our DFT code's. The cells weren't relaxed again in our DFT code, which would usually change the energies only slightly. A capture's relaxation and emission peak are more sensitive to that."}, "notes": ["Charges from +1 to −1 were calculated, in a supercell of 84 atoms whose images lie 10.6 Å apart. There, at one mean-value k-point, away from Γ, VASP relaxed nine defect structures with PBEsol, and then, with r²SCAN, the best at each charge that the defect held. A relaxation stops, often at its first step in the second functional, once it is predicted to gain under 4 meV more in the first or 8 meV in the second, and that gain is counted. One that runs out of steps may have up to 50 meV left. The size correction (after Kumagai and Oba) uses a static permittivity of 18 to 44 by axis.", "Only the nearest neighbours are listed, so longer bonds may be left out. In such a compound of Bi, HSE06's gap may be too wide as well as too narrow, and the levels' depths err with it. The edges' error also passes into the formation energies of charged states, and of those with a shallow or localised carrier.", "The remaining notes are on the crystal's structure and ground state.", "With spin–orbit coupling a gap in r²SCAN is usually too narrow, so it needn't be nearer the real one than the gap without."], "values": {"host_band_gap_eV": 4.03, "stable_charges": [1, -1], "transition_levels": [{"charges": "+1/-1", "above_valence_band_eV": 2.43, "below_conduction_band_eV": 1.6}], "formation_energy_with_fermi_level_at_valence_band_top_eV": {"+1": -0.61, "0": 2.07, "-1": 4.26}, "formation_energy_with_fermi_level_in_mid_gap_eV": 1.41, "growth_for_these_energies": {"favours_the_defect": "most", "chemical_potentials_from_elements_at_0_K_eV": {"Sn": -2.72, "Bi": -1.35}, "in_equilibrium_with": ["solid BiB₃O₆ from the Materials Project", "solid SnO₂ from the Materials Project", "solid Bi₂O(TeO₃)₂ from the Materials Project", "solid SnTe₃O₈ from the Materials Project"]}, "capture_of_a_carrier": {"charge_before": -1, "captures": "hole", "zero_phonon_line_eV": 2.19, "relaxation_energy_eV": 1.08, "mean_phonon_energy_meV": 50, "huang_rhys_factor": 21.5, "classical_barrier_to_nonradiative_capture_eV": 0.29, "emission_peak_if_radiative_eV": 1.12, "emission_width_at_300_K_eV": 0.63}}, "structure": {"cell": {"a": 8.798, "c": 5.87}, "sites": [["Bi", "6c", 0.0491, 0.3466, 0], ["B", "2a", 0, 0, 0.1851], ["Te", "2b", "1/3", "2/3", 0.5275], ["O", "6c", 0.079, 0.1799, 0.6798], ["O", "6c", 0.1249, 0.5842, 0.7161], ["O", "6c", 0.2141, 0.7538, 0.3395]], "relaxed_in": "r²SCAN", "starting_structure": "a measured one from the Crystallography Open Database"}, "ground_state": {"method": "r²SCAN", "program": "our DFT code", "energy_above_hull_meV_per_atom": 0, "magnetic_order": "none"}, "notes_on_the_results": {"notes": ["Aligned by the mean electrostatic potential, HSE06's valence-band top lies 0.51 eV below r²SCAN's, and its conduction-band bottom 0.21 eV above r²SCAN's, whose gap is 3.31 eV with the supercell's settings. These values leave out spin–orbit coupling, which narrows the ground state's gap by 0.45 eV. Unless it is said below, a deep level stays put while those edges move, so its depth changes by that edge's shift.", "The formation energies and levels are from single points in our DFT code with r²SCAN, at the same k-point, on the structures that VASP relaxed: the perfect cell's and the defect's at charges of +1, 0 and −1. The elements' energies are our DFT code's too, as the chemical potentials are. The structures, the spins, the orbitals that decide which states count and the relaxation that follows a capture are VASP's. So are r²SCAN's own gap and band edges above, and the energy by which the perfect crystal traps a carrier, which therefore compares only roughly with the energies here.", "The level (+1/−1) takes more than one electron at once (negative U), and there the charge 0 lies 0.24 eV higher.", "At a charge of −1, it has 6 O at 2.25 to 2.64 Å, where Bi had 6 O at 2.23 to 2.50 Å. At a charge of +1, it has 6 O at 2.11 to 2.18 Å, where Bi had 6 O at 2.23 to 2.50 Å.", "At a charge of −1 the defect can capture a hole from the valence-band top, which frees 2.19 eV. The atoms then move, by 3.8 amu^½ Å in mass-weighted distance, and give 1.08 eV to phonons, so the emission peaks at 1.12 eV. Of that relaxation, 0.31 eV is the correction for the cell's size, mostly for the ions' polarisation beyond it. The motion and its forces are only those within the cell. By the forces that set off that motion, the phonons' mean energy is 50 meV, and so the Huang–Rhys factor is 21. That makes the band 0.55 eV wide at half its height in the cold, and 0.63 eV at 300 K. The two states' parabolas cross 0.29 eV up, which is the classical barrier to capture without light. Any error in HSE06's gap passes into these energies. This capture is at the level (0/−1), 2.19 eV above the valence-band top and 1.84 eV below the conduction-band bottom. That isn't among the levels above, since the state at a charge of 0 misses being stable by 0.24 eV where it comes nearest. In that state, with one unpaired electron and 45% of the atoms' spin on one Sn, it has 6 O at 2.13 to 2.47 Å, where Bi had 6 O at 2.23 to 2.50 Å. Stiff modes rule the phonons' mean energy, so the Huang–Rhys factor is a lower bound. The hole is taken from its band's edge, though by this method it first traps itself in this crystal, by 0.33 eV, which would lower the zero-phonon line by as much. In our tests in GaN, this method's emission peaks were 0.15 to 0.9 eV too low.", "O₂ is taken as no richer than at 1000 K and 1 bar, and all else is at 0 K. With the Fermi level less than 0.61 eV above the valence-band top its energy is below zero, so it would form until it had pushed the Fermi level back.", "The remaining notes are on the crystal's structure and ground state.", "Without spin–orbit coupling, a wide gap in r²SCAN of an oxide of Bi is typically within about 10% of the measured edge of absorption."]}, "run_times": {"this_property": ["Our DFT code, HSE06 single point with band energies (28 atoms, 36 k-points, bands at 4 k-points): 3.6 min on 16 vCPUs (AMD EPYC).", "Our DFT code, r²SCAN single point with band energies (28 atoms, 80 k-points, bands at 4 k-points): 34 s on 4 vCPUs (AMD EPYC).", "Our DFT code, r²SCAN DFPT Γ-point phonons, permittivity and Born charges with their ground state (28 atoms, 36 k-points, further k-points of its own for the field's response): 1.8 min on 16 vCPUs (AMD EPYC).", "pydefect, finite-size charge corrections, 9 runs: 2 to 3 s each on 4 vCPUs (AMD EPYC), summing to 22 s.", "Our DFT code, r²SCAN single point, 4 runs (84 atoms, 1 k-point): from 34 s (charged cell) to 63 s on 4 vCPUs (Intel Xeon), summing to 3.2 min.", "Its runs, timed or not, include those on the perfect crystal, and any on an element, but not those behind its hull of competing phases."]}}